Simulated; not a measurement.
{"formula": "NiIr5", "space_group": "Cmmm", "property": "relaxed structure and formation energy", "method": {"name": "r²SCAN", "program": "our DFT code", "known_error": "On magnetic metals in our tests, it missed measured formation enthalpies by 0.08 eV per atom and volumes by 2% on average. Its competing phases and elements may have used any of our builds. Put on one zero, their energies agreed within 0.13 meV per atom in nine of ten, but about one magnetic run in fifty ended in another state."}, "notes": ["A learned potential took the relaxation's first steps, and DFT finished it. No distortion of lower symmetry was looked for, except any that an order of spins or orbitals brings, so the crystal may be unstable against one.", "The values with spin–orbit coupling rest on a further run, with no atom moved and the spins started along c. All the others leave it out. In our tests on six compounds, our DFT code and VASP differed by 0.01 eV per atom on average in the coupling's effect on the formation energy.", "The hull is built from a list of measured and predicted phases of these elements, in the same method. Most of those were relaxed by a learned potential and then loosely by DFT, which in a few left the potential's cell as it was.", "In our tests the cohesive energies of 22 transition metals missed by 0.4 eV per atom on average, and a compound carries its elements' errors in proportion.", "The states at the Fermi level are averaged over about 0.1 eV.", "A label such as Ir1 counts that element's sites, in the structure's order.", "The formation energy is relative to ferromagnetic fcc Ni and fcc Ir.", "r²SCAN can give a metal moments that are too large, or that the real one lacks, and can choose the wrong order."], "caution": "Some of these results are doubtful; see the notes after them.", "values": {"formation_energy_eV_per_atom": 0.042, "energy_above_hull_meV_per_atom": 49, "cohesive_energy_eV_per_atom": 6.67, "band_gap_eV": 0.0, "states_at_fermi_level_per_eV_per_atom": 1.0, "unenhanced_sommerfeld_coefficient_mJ_per_K2_per_mol_of_atoms": 2.36, "density_g_per_cm3": 20.55, "volume_Å3_per_atom": 13.73, "magnetic_order": "ferromagnetic", "kind_of_order_is_decided_in_this_method": false, "net_moment_μB_per_formula_unit": 1.42, "formation_energy_with_spin_orbit_eV_per_atom": 0.03, "band_gap_with_spin_orbit_eV": 0.0, "states_at_fermi_level_with_spin_orbit_per_eV_per_atom": 1.01, "dimensions_of_bonding": 3, "is_polar": false, "nearest_neighbours_Å": {"Ir–Ir": 2.66, "Ni–Ir": 2.66}, "neighbours": {"Ni": "12 Ir (4 at 2.66, 4 at 2.69 and 4 at 2.71 Å) [cuboctahedron]", "Ir1": "8 Ir (4 at 2.67 and 4 at 2.70 Å) and 4 Ni at 2.69 Å [cuboctahedron]", "Ir2": "10 Ir (2 at 2.66, 6 at 2.69 and 2 at 2.70 Å) and 2 Ni at 2.71 Å [cuboctahedron]", "Ir3": "2 Ni at 2.66 Å and 10 Ir (2 at 2.67, 6 at 2.69 and 2 at 2.74 Å) [cuboctahedron]"}, "shortest_distances_of_other_pairs_Å": {"Ni–Ni": 3.79}, "lowest_mixture_of_other_formulas": [{"formula": "Ir", "share_of_atoms": 0.667}, {"formula": "NiIr", "space_group": "I4_1/amd", "share_of_atoms": 0.333, "formation_energy_eV_per_atom": -0.021, "structure_is_from": "Alexandria"}], "energy_above_that_mixture_meV_per_atom": 49}, "structure": {"cell": {"a": 3.813, "b": 11.397, "c": 3.793}, "sites": [["Ni", "2a", 0, 0, 0], ["Ir", "2c", 0.5, 0, 0.5], ["Ir", "4i", 0, 0.3311, 0], ["Ir", "4j", 0, 0.1636, 0.5]], "relaxed_in": "r²SCAN", "before_relaxation": {"source": "a calculated one from the Alexandria database", "space_group": "Cmmm", "cell": {"a": 3.836, "b": 11.518, "c": 3.822}, "sites": [["Ni", "2a", 0, 0, 0], ["Ir", "2c", 0.5, 0, 0.5], ["Ir", "4i", 0, 0.3309, 0], ["Ir", "4j", 0, 0.1645, 0.5]]}}, "notes_on_the_results": {"notes": ["Another state ties with parallel spins, which are shown by convention.", "Another structure of this formula, one from Alexandria in space group Pmmn, lies 11 meV per atom below the crystal. That structure has a formation energy of 0.031 eV per atom and 13.7 Å³ per atom, and is listed with 12 atoms in its primitive cell. On its own mesh of k-points, that structure's gap is zero in r²SCAN.", "The magnetic order is undecided, since the lowest states are too close to rank with confidence."]}, "run_times": {"relaxation_and_ground_state": ["The learned potential PET-OMat, first guess at the structure, which DFT may not use (6 atoms): 6 s on 4 vCPUs (AMD EPYC).", "Our DFT code, r²SCAN single point, 8 runs (6 atoms): from 10 s (540 k-points, light settings) to 29 s (972 k-points, spin-polarised) on 4 vCPUs (AMD EPYC), summing to 2.2 min.", "Our DFT code, r²SCAN single point, 12 runs (spin-polarised): from 8 s (12 atoms, 270 k-points, light settings) to 1.8 min (24 atoms, 384 k-points) on 16 vCPUs (AMD EPYC), summing to 6.2 min.", "Our DFT code, r²SCAN relaxation, 5 runs (spin-polarised): from 12 s (6 atoms, 480 k-points, 5 steps) to 2.4 min (24 atoms, 384 k-points, 4 steps) on 16 vCPUs (AMD EPYC), summing to 4.7 min.", "Our DFT code, r²SCAN single point with band energies (6 atoms, 1,536 k-points, bands at 375 k-points, spin-polarised): 21 s on 16 vCPUs (AMD EPYC).", "Our DFT code, r²SCAN single point with density of states (6 atoms, 256 k-points, 2,048-point k-mesh for the density of states, spin-polarised): 14 s on 16 vCPUs (AMD EPYC).", "Our DFT code, r²SCAN+SOC single point with density of states (6 atoms, 256 k-points, 2,048-point k-mesh for the density of states): 29 s on 16 vCPUs (AMD EPYC).", "Together these used 3.3 vCPU-hours."]}}